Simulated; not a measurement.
{"formula": "C10H14O3", "space_group": "P2_1", "property": "effective masses", "method": {"name": "r²SCAN+rVV10 without spin–orbit coupling or phonons, as the bare bands' conductivity masses, averaged over each edge's carriers at 300 K", "program": "The DFT code and BoltzTraP2 26.3.1"}, "notes": ["A carrier's mass is the harmonic mean over directions.", "The distance to the next band is the least at one k-point, among the states within 0.1 eV of the edge.", "A density-of-states mass gives the effective density of states at 300 K, and can lie under the conductivity mass where a band isn't parabolic.", "Values are capped at 50 mₑ. A heavier mass is only rough, and the interpolation's noise can make it far too light.", "Coordinates of k are in the reciprocal axes of the conventional cell.", "The remaining notes are on the crystal's structure and ground state.", "In a crystal of molecules, the gap in r²SCAN+rVV10 was typically 35 to 45% narrower than by G₀W₀ in our tests."], "values": {"electron_mass_mₑ": 12, "electron_masses_by_direction_mₑ": {"along b": 7.3, "along c": 9.3, "normal to the bc plane": "over 50"}, "electron_density_of_states_mass_mₑ": 9.2, "effective_density_of_conduction_states_at_300_K_per_cm3": 7e+20, "conduction_bottom_at": "zone-boundary point k = (0.5, 0, −0.5)", "distance_to_the_next_conduction_band_eV": 0.07, "hole_mass_mₑ": 15, "hole_masses_by_direction_mₑ": {"along b": 7.3, "at 3° from a": 18, "at 3° from the normal to the ab plane": "over 50"}, "hole_density_of_states_mass_mₑ": 9.1, "effective_density_of_valence_states_at_300_K_per_cm3": 6.9e+20, "valence_top_at": "zone-boundary point k = (0.5, 0, −0.5)", "distance_to_the_next_valence_band_eV": 0.0}, "structure": {"cell": {"a": 7.991, "b": 6.658, "c": 8.338, "beta": 103.17}, "sites": [["C", "2a", 0.0352, 0.002, 0.3385], ["C", "2a", 0.1017, 0.5, 0.9666], ["C", "2a", 0.0969, 0.4084, 0.7996], ["C", "2a", 0.2433, 0.4044, 0.097], ["C", "2a", 0.2645, 0.4952, 0.2683], ["C", "2a", 0.4145, 0.3934, 0.3861], ["C", "2a", 0.4094, 0.4185, 0.0406], ["C", "2a", 0.4172, 0.93, 0.6666], ["C", "2a", 0.4094, 0.4317, 0.8686], ["C", "2a", 0.4355, 0.9302, 0.848], ["H", "2a", 0.0231, 0.9768, 0.0034], ["H", "2a", -0.0288, 0.4364, 0.5431], ["H", "2a", -0.0134, 0.6637, 0.6568], ["H", "2a", 0.0772, 0.2458, 0.804], ["H", "2a", 0.1641, 0.977, 0.3186], ["H", "2a", 0.1228, 0.662, 0.9601], ["H", "2a", 0.1456, 0.4759, 0.311], ["H", "2a", 0.2101, 0.2452, 0.1059], ["H", "2a", 0.2889, 0.6568, 0.2627], ["H", "2a", 0.3243, 0.9512, 1.0201], ["H", "2a", 0.3205, 0.817, 0.614], ["H", "2a", 0.3902, 0.2316, 0.3844], ["H", "2a", 0.3613, 0.076, 0.6223], ["H", "2a", 0.4269, 0.4443, 0.5125], ["O", "2a", 0.2879, 0.949, 0.8947], ["O", "2a", 0.262, 0.434, 0.7539], ["O", "2a", 0.4567, 0.9459, 0.184]], "relaxed_in": "r²SCAN+rVV10", "starting_structure": "a measured one from the Crystallography Open Database"}, "ground_state": {"method": "r²SCAN+rVV10", "program": "dft", "energy_above_hull_meV_per_atom": 125, "magnetic_order": "none"}, "notes_on_the_results": {"notes": ["Electrons, whose edge lies at the zone-boundary point k = (0.5, 0, −0.5): 7.31 mₑ along b, 9.31 along c and 140 normal to the bc plane, with a harmonic mean of 11.9. Their density-of-states mass, with all bands and valleys, is 9.21 mₑ. At the edge's own wavevector, the next band lies 0.38 eV higher. Among the states within 0.1 eV of the edge, that vertical distance falls to about 0.07 eV.", "Holes, whose edge lies at the zone-boundary point k = (0.5, 0, −0.5): 7.33 mₑ along b, 17.5 at 3° from a and 120 at 3° from the normal to the ab plane, with a harmonic mean of 14.9. Their density-of-states mass, with all bands and valleys, is 9.08 mₑ. At the edge's own wavevector, the next band lies 0.13 eV lower. Among the states within 0.1 eV of the edge, that vertical distance falls to zero.", "The remaining notes are on the crystal's structure and ground state.", "Its volume ends 9% smaller and its cell's b ends 7% shorter than in the measured structure from which it began. The calculation leaves out thermal and zero-point expansion."], "on_the_method": {"known_error": "We have no test on crystals of molecules or on bands as narrow as its electrons' and holes', whose masses depend strongly on the functional, and whose real carriers often hop as small polarons."}}, "run_times": {"this_property": ["r²SCAN+rVV10 single point with band energies, 5 runs (54 atoms, 24 k-points): from 19 s (bands at 40 k-points) to 58 s (bands at 320 k-points) on 16 vCPUs (AMD EPYC), summing to 3.4 min.", "BoltzTraP2, band interpolation and Boltzmann transport (54 atoms, 4 bands, 337 irreducible k-points): 3 s on 4 vCPUs (AMD EPYC).", "Together these used 55 vCPU-minutes."]}}